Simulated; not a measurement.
{"formula": "Cs6U5O12(AsO4)4", "space_group": "P-1", "property": "relaxed structure and formation energy", "method": {"name": "r²SCAN", "program": "dft", "known_error": "On compounds of Pa to Cm in our tests, with or without rVV10, it missed over 50 measured formation enthalpies by 0.07 to 0.08 eV per atom and 147 volumes by 2.2% on average. Its competing phases and elements may have used any of our builds. Put on one zero, their energies agreed within 0.13 meV per atom in nine of ten, but about one magnetic run in fifty ended in another state."}, "notes": ["A learned potential took the relaxation's first steps, and DFT finished it. No distortion of lower symmetry was looked for, except any that an order of spins or orbitals brings, so the crystal may be unstable against one.", "The values with spin–orbit coupling rest on a further run, with no atom moved. All the others leave it out. With Pa to Cm we haven't tested the coupling's effect on the formation energy against measurement, and it can differ much between functionals and between programs.", "The hull is built from a list of measured and predicted phases of these elements, in the same method. Most of those were relaxed by a learned potential and then loosely by DFT, which in a few left the potential's cell as it was.", "In our tests the cohesive energies of Th to Cm missed by up to 1 eV per atom.", "A label such as Cs1 counts that element's sites, in the structure's order.", "The formation energy is relative to bcc Cs, α-U, black As (not its usual form) and O₂ molecules.", "Our list of phases has no other structure of this formula, so none was compared.", "Uranium has no stable isotope, so this crystal is radioactive.", "Where empty 5f levels set the gap, that in r²SCAN can be far narrower than a hybrid functional's, and we haven't tested it against measurement.", "With spin–orbit coupling a gap in r²SCAN is usually too narrow, so it needn't be nearer the real one than the gap without."], "caution": "Some of these results are doubtful; see the notes after them.", "values": {"formation_energy_eV_per_atom": -2.54, "energy_above_hull_meV_per_atom": 0, "cohesive_energy_eV_per_atom": 5.39, "band_gap_eV": 2.41, "gap_is_direct": true, "least_direct_gap_eV": 2.41, "density_g_per_cm3": 5.56, "volume_Å3_per_atom": 18.99, "magnetic_order": "none", "formation_energy_with_spin_orbit_eV_per_atom": -2.555, "band_gap_with_spin_orbit_eV": 2.08, "least_direct_gap_with_spin_orbit_eV": 2.08, "dimensions_of_bonding": 3, "is_polar": false, "nearest_neighbours_Å": {"As–O": 1.64, "U–O": 1.8, "Cs–O": 2.98}, "neighbours": {"Cs1": "7 O at 2.98 to 3.38 Å [2 more O at 3.92 to 3.94 Å]", "Cs2 and Cs3": "8 O at 2.99 to 3.77 Å [more O from 3.86 Å]", "U1": "6 O (2 at 1.83, 2 at 2.19 and 2 at 2.39 Å, the nearest two 180° apart) [UO₆ octahedron, uneven bonds, angles 72 to 108°]", "U2 and U3": "7 O (2 at 1.80 to 1.81 and 5 at 2.25 to 2.56 Å, the nearest two 178 to 179° apart)", "As1 and As2": "4 O at 1.64 to 1.73 Å [AsO₄ tetrahedron, angles 94 to 116°]", "O1 and O4": "1 As at 1.68 to 1.69 Å, 1 U at 2.30 to 2.33 Å and 1 Cs at 3.09 to 3.12 Å", "O2 and O6": "1 As at 1.72 Å and 2 U at 2.34 to 2.56 Å", "O3": "1 As at 1.73 Å, 2 U at 2.39 and 2.49 Å and 1 Cs at 3.38 Å", "O5": "3 U (1 at 2.19, 1 at 2.28 and 1 at 2.38 Å)", "O7": "1 As at 1.71 Å, 1 U at 2.25 Å and 2 Cs at 3.69 and 3.77 Å", "O8, O9, O10 and O12": "1 U at 1.80 to 1.83 Å and 2 Cs at 3.02 to 3.28 Å", "O11": "1 U at 1.81 Å and 3 Cs (1 at 3.20, 1 at 3.48 and 1 at 3.65 Å)", "O13 and O14": "1 As at 1.64 to 1.65 Å and 3 Cs at 2.98 to 3.13 Å"}, "shortest_distances_of_other_pairs_Å": {"Cs–As": 3.78, "U–U": 3.86}, "lowest_mixture_of_other_formulas": [{"formula": "Cs2UAs2O9", "space_group": "Pmmn", "share_of_atoms": 0.651, "formation_energy_eV_per_atom": -2.195, "structure_is_from": "the Materials Project"}, {"formula": "Cs4U5O17", "space_group": "Pbcn", "share_of_atoms": 0.302, "formation_energy_eV_per_atom": -3.082}, {"formula": "UO3", "space_group": "I4/mmm", "share_of_atoms": 0.046, "formation_energy_eV_per_atom": -3.24, "structure_is_from": "our own calculations"}], "energy_above_that_mixture_meV_per_atom": -28}, "structure": {"cell": {"a": 7.831, "b": 9.364, "c": 11.99, "alpha": 75.54, "beta": 73.59, "gamma": 86.7}, "sites": [["Cs", "2i", 0.3787, 0.2989, 0.0297], ["Cs", "2i", 0.4358, 0.3747, 0.3718], ["Cs", "2i", 0.4925, 0.1233, 0.7336], ["U", "1a", 0, 0, 0], ["U", "2i", 0.0116, 0.6239, 0.2216], ["U", "2i", 0.0493, 0.0161, 0.6557], ["As", "2i", 0.105, 0.6888, 0.5069], ["As", "2i", 0.1358, 0.6769, 0.8845], ["O", "2i", 0.0151, 0.4332, 0.1317], ["O", "2i", 0.0235, 0.7225, 0.3838], ["O", "2i", 0.0259, 0.7427, 0.0083], ["O", "2i", 0.0363, 0.424, 0.3763], ["O", "2i", 0.04, 0.1179, 0.8116], ["O", "2i", 0.0755, 0.8675, 0.5215], ["O", "2i", 0.1688, 0.8329, 0.7701], ["O", "2i", 0.1737, 0.0562, 0.265], ["O", "2i", 0.228, 0.391, 0.7327], ["O", "2i", 0.2385, 0.0153, 0.9814], ["O", "2i", 0.2524, 0.6339, 0.1765], ["O", "2i", 0.2724, 0.0844, 0.5733], ["O", "2i", 0.315, 0.6406, 0.4766], ["O", "2i", 0.3292, 0.6023, 0.891]], "relaxed_in": "r²SCAN", "before_relaxation": {"source": "a measured one from the Crystallography Open Database", "space_group": "P-1", "cell": {"a": 7.763, "b": 9.332, "c": 11.934, "alpha": 75.61, "beta": 73.14, "gamma": 86.33}, "sites": [["Cs", "2i", 0.3802, 0.2982, 0.0313], ["Cs", "2i", 0.4365, 0.3719, 0.3735], ["Cs", "2i", 0.493, 0.1241, 0.734], ["U", "1a", 0, 0, 0], ["U", "2i", 0.0094, 0.6245, 0.2218], ["U", "2i", 0.0512, 0.0164, 0.6547], ["As", "2i", 0.1024, 0.6882, 0.5071], ["As", "2i", 0.1349, 0.6767, 0.8842], ["O", "2i", 0.0148, 0.4306, 0.1336], ["O", "2i", 0.0198, 0.7219, 0.3846], ["O", "2i", 0.0225, 0.7422, 0.0088], ["O", "2i", 0.0368, 0.4227, 0.3765], ["O", "2i", 0.0459, 0.1191, 0.8103], ["O", "2i", 0.0723, 0.8666, 0.5228], ["O", "2i", 0.1703, 0.8328, 0.7708], ["O", "2i", 0.1746, 0.0526, 0.2653], ["O", "2i", 0.2319, 0.3907, 0.7305], ["O", "2i", 0.2383, 0.0121, 0.9838], ["O", "2i", 0.2495, 0.6359, 0.1749], ["O", "2i", 0.2774, 0.0802, 0.5717], ["O", "2i", 0.3127, 0.6397, 0.4766], ["O", "2i", 0.3303, 0.5995, 0.8907]]}}, "measured": ["Measured at an unlisted temperature: a = 7.763 Å, b = 9.332 Å, c = 11.934 Å, α = 75.61°, β = 73.14° and γ = 86.33° (Liu et al., Inorganic chemistry, 2014; COD 4340849). The relaxed volume is 1.9% larger. In the measured cell, the relaxed fractional coordinates put every atom within 0.06 Å of its measured place."], "notes_on_the_results": {"notes": ["Through its 6 O, U1 shares edges with 2 U, and corners with 2 U (U–O–U 127°) and 2 As. Through its 7 O, U2 shares edges with 2 U, and corners with 4 As. Through its 7 O, U3 shares edges with 2 U and 1 As, and corners with 1 U and 2 As. Through its 4 O, As1 shares an edge with 1 U, and corners with 3 U. Through its 4 O, As2 shares corners with 4 U. That count leaves out Cs.", "The relaxed crystal is itself among the listed phases, one from the Materials Project, and the Materials Project or the COD lists a sample in its space group.", "No moments survive from a start with parallel spins.", "The band gap is direct, at the zone-boundary point k = (0, 0.5, 0). Here k is in the reciprocal axes of the conventional cell.", "Its band edges weren't searched for again with spin–orbit coupling, so its gap with that may be too wide."]}, "run_times": {"relaxation_and_ground_state": ["The learned potential PET-OMat, first guess at the structure, which DFT may not use (43 atoms): 17 s on 4 vCPUs (AMD EPYC).", "r²SCAN single point, 3 runs (43 atoms): from 8 s (12 k-points) to 35 s (60 k-points) on 16 vCPUs (AMD EPYC), summing to 70 s.", "r²SCAN relaxation (43 atoms, 12 k-points, 9 steps): 2.9 min on 16 vCPUs (AMD EPYC).", "r²SCAN single point with band energies, 2 runs (43 atoms, 12 k-points): 17 s (bands at 15 k-points) and 47 s (bands at 66 k-points) on 16 vCPUs (AMD EPYC).", "r²SCAN+SOC single point with band energies (43 atoms, 12 k-points, bands at 11 k-points): 51 s on 16 vCPUs (AMD EPYC).", "Together these used 96 vCPU-minutes."]}}